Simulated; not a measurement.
{"conductor": "Ir (fcc)", "space_group": "Fm-3m (225)", "shape": "a free-standing (110) film", "atoms_in_the_bare_cut's_repeat": "Ir29", "nominal_thickness_nm_at_r²SCAN's_lattice": 3.95, "series": ["The (110) films of Ir (fcc)"], "about": "The ballistic conductance counts the channels that are open along the current, with the atoms at rest. It's the most that this perfect periodic structure could pass, with ideal contacts, and isn't a resistivity: a real line conducts far less once it's longer than a mean free path, and roughness can scatter its surface's states most.", "method": "Plane-wave PAW DFT in VASP, in r²SCAN, PBEsol, RPBE and PBEsol+SOC, at 450 eV, with the datasets Ir, about 15 Å of vacuum and no dipole correction. The structure is r²SCAN's, and in PBEsol and RPBE it's scaled evenly to that method's own bulk volume, without being relaxed again. PBEsol+SOC adds spin–orbit coupling to PBEsol's converged potential, without further self-consistency. The self-consistent run, which gives the work function, has a Gaussian smearing of 0.06 eV, and k-points that span 60 Å or more. In its fixed potential we took the bands and their slopes at 204 k-points in r²SCAN. Our own script then continued each level linearly across its cell of that mesh, found the chemical potential at 300 K, and averaged the number of open channels over the electrons' energies. The bulk's values are calculated likewise, along the same direction. The nominal thickness is that of a layer that holds the conductor's atoms at the bulk's mean volume for an atom. The excess energy is at 0 K, over as much of the bulk crystal as its atoms make. 1 fΩ m² is 10⁻¹⁵ Ω m², and one quantum is 77.5 µS.", "structure_found_by": "It's a flat cut through the crystal. It keeps r²SCAN's bulk lattice along its plane, in the shortest repeat. PBEsol relaxed all its atoms, both as cut and from a shaken start with no symmetry. The shaken one ended no lower, to within 9 meV, so r²SCAN then relaxed the other. Longer repeats and other packings weren't searched, so it needn't be the lowest form, and a real film might reconstruct or break up. r²SCAN's relaxation has 0.1 eV of smearing, and k-points that span 40 Å or more. With those it also tried a start with parallel moments and one with mixed signs. No moment of 0.1 μB stayed that lowers the cell by 3 meV, so the final runs start with no spin.", "tests": "Our sums gave free electrons' exact conductance within 1% in one, two and three dimensions, but they can miscount at a node or a small gap, usually upwards, unless the mesh there is very fine. Several metals' bulk conductances are within about 1% of those that a second code, our DFT code, gave by another method, and CoSi's and CuAl2's within 3%. A finer mesh moved most tested bulks' by at most about 1%. In seven films, of Cu, Ru, Mo, NiAl, MoP, CoSi and NbAs, a cutoff of 600 eV, 5 Å more vacuum, denser k-points or a finer mesh for the bands moved r²SCAN's conductance by at most 1.1%, its excess energy by 0.4% and its work function by 0.03 eV (0.7%). ", "lab_check": "The conductance hasn't been checked against measurements. The work functions missed our check, on 24 clean faces of ten elements, in films of 1.5 nm or more, against Derry, Kern and Worth's recommended values (as arXiv:1902.07811 quotes them). On average r²SCAN's were 0.28 eV (5.9%) off, PBEsol's 0.20 eV (4.2%) and RPBE's 0.41 eV (8.7%), mostly too low, where our mark was 5%. Their changes between faces were 38 to 43% off, against a mark of 35%, though about 89% had the right sign.", "doubts": ["Some of these results are doubtful; see the notes after them."], "results": {"r²SCAN": {"ballistic_conductance_along": {"[1-10]": {"in_quanta_of_2e2_over_h_per_nm_of_width": 80.4, "per_area_of_the_cross_section_per_fOhm_m2": 1.58, "the_bulk's_per_fOhm_m2": 2.01, "over_the_bulk's": 0.786, "quanta_with_the_chemical_potential_shifted_by_eV": {"-0.2": 77.2, "-0.1": 77.4, "+0.1": 81.6, "+0.2": 83.7}, "conductivity_over_the_bulk's_if_all_states_had_one_lifetime": 0.644}, "[001]": {"in_quanta_of_2e2_over_h_per_nm_of_width": 67.1, "per_area_of_the_cross_section_per_fOhm_m2": 1.32, "the_bulk's_per_fOhm_m2": 2.02, "over_the_bulk's": 0.651, "quanta_with_the_chemical_potential_shifted_by_eV": {"-0.2": 62.8, "-0.1": 65.3, "+0.1": 69.3, "+0.2": 72.0}, "conductivity_over_the_bulk's_if_all_states_had_one_lifetime": 0.429}}, "density_of_states_at_the_chemical_potential_per_eV_and_atom_of_the_conductor": 0.963, "the_bulk's_density_of_states": 0.876, "work_function_eV": 4.92, "excess_energy_eV_per_atom": 0.141, "excess_energy_per_nominal_surface_J_m2": 3.12}, "PBEsol": {"lengths_scaled_by": 0.9951, "ballistic_conductance_along": {"[1-10]": {"in_quanta_of_2e2_over_h_per_nm_of_width": 80.3, "per_area_of_the_cross_section_per_fOhm_m2": 1.58, "the_bulk's_per_fOhm_m2": 2.04, "over_the_bulk's": 0.775, "quanta_with_the_chemical_potential_shifted_by_eV": {"-0.2": 77.4, "-0.1": 78.0, "+0.1": 82.0, "+0.2": 84.3}, "conductivity_over_the_bulk's_if_all_states_had_one_lifetime": 0.637}, "[001]": {"in_quanta_of_2e2_over_h_per_nm_of_width": 67.8, "per_area_of_the_cross_section_per_fOhm_m2": 1.34, "the_bulk's_per_fOhm_m2": 2.06, "over_the_bulk's": 0.649, "quanta_with_the_chemical_potential_shifted_by_eV": {"-0.2": 62.7, "-0.1": 66.4, "+0.1": 70.3, "+0.2": 72.4}, "conductivity_over_the_bulk's_if_all_states_had_one_lifetime": 0.428}}, "density_of_states_at_the_chemical_potential_per_eV_and_atom_of_the_conductor": 0.978, "the_bulk's_density_of_states": 0.895, "work_function_eV": 5.03, "excess_energy_eV_per_atom": 0.15, "excess_energy_per_nominal_surface_J_m2": 3.35}, "RPBE": {"lengths_scaled_by": 1.0091, "ballistic_conductance_along": {"[1-10]": {"in_quanta_of_2e2_over_h_per_nm_of_width": 80.3, "per_area_of_the_cross_section_per_fOhm_m2": 1.56, "the_bulk's_per_fOhm_m2": 1.99, "over_the_bulk's": 0.783, "quanta_with_the_chemical_potential_shifted_by_eV": {"-0.2": 76.3, "-0.1": 76.9, "+0.1": 81.4, "+0.2": 83.4}, "conductivity_over_the_bulk's_if_all_states_had_one_lifetime": 0.639}, "[001]": {"in_quanta_of_2e2_over_h_per_nm_of_width": 67.0, "per_area_of_the_cross_section_per_fOhm_m2": 1.3, "the_bulk's_per_fOhm_m2": 2.01, "over_the_bulk's": 0.648, "quanta_with_the_chemical_potential_shifted_by_eV": {"-0.2": 61.8, "-0.1": 65.3, "+0.1": 69.3, "+0.2": 72.2}, "conductivity_over_the_bulk's_if_all_states_had_one_lifetime": 0.428}}, "density_of_states_at_the_chemical_potential_per_eV_and_atom_of_the_conductor": 1.06, "the_bulk's_density_of_states": 0.967, "work_function_eV": 4.77, "excess_energy_eV_per_atom": 0.121, "excess_energy_per_nominal_surface_J_m2": 2.62}, "PBEsol+SOC": {"lengths_scaled_by": 0.9951, "ballistic_conductance_along": {"[1-10]": {"in_quanta_of_2e2_over_h_per_nm_of_width": 72.1, "per_area_of_the_cross_section_per_fOhm_m2": 1.42, "the_bulk's_per_fOhm_m2": 1.94, "over_the_bulk's": 0.732, "quanta_with_the_chemical_potential_shifted_by_eV": {"-0.2": 69.0, "-0.1": 72.2, "+0.1": 73.0, "+0.2": 74.2}, "conductivity_over_the_bulk's_if_all_states_had_one_lifetime": 0.596}, "[001]": {"in_quanta_of_2e2_over_h_per_nm_of_width": 53.9, "per_area_of_the_cross_section_per_fOhm_m2": 1.06, "the_bulk's_per_fOhm_m2": 1.95, "over_the_bulk's": 0.546, "quanta_with_the_chemical_potential_shifted_by_eV": {"-0.2": 51.9, "-0.1": 53.7, "+0.1": 57.0, "+0.2": 58.0}, "conductivity_over_the_bulk's_if_all_states_had_one_lifetime": 0.317}}, "density_of_states_at_the_chemical_potential_per_eV_and_atom_of_the_conductor": 0.975, "the_bulk's_density_of_states": 0.91}}, "agreement_on_the_conductance_per_area": {"[1-10]": {"range_across_methods_as_percent_of_their_mean": 11, "it_is": "below the bulk's in every method"}, "[001]": {"range_across_methods_as_percent_of_their_mean": 22, "it_is": "below the bulk's in every method"}}, "inside_the_film": {"about": "In r²SCAN. The shares of the conductance along [1-10] weigh each state by its projections on the atoms' spheres, which favour d orbitals.", "layers": 29, "spacings_of_the_top_layers_in_the_bulk_and_here_A": [[1.362, 1.171], [1.362, 1.439], [1.362, 1.355]], "percent_of_the_conductance_by_layer_from_the_top": [["Ir", 5.0], ["Ir", 4.0], ["Ir", 2.9], ["Ir", 3.2], ["Ir", 3.1], ["Ir", 3.0], ["Ir", 3.4], ["Ir", 3.3], ["Ir", 3.3], ["Ir", 3.5], ["Ir", 3.3], ["Ir", 3.4], ["Ir", 3.3], ["Ir", 3.4], ["Ir", 3.5], ["Ir", 3.4], ["Ir", 3.3], ["Ir", 3.4], ["Ir", 3.3], ["Ir", 3.5], ["Ir", 3.3], ["Ir", 3.3], ["Ir", 3.4], ["Ir", 3.0], ["Ir", 3.1], ["Ir", 3.2], ["Ir", 2.9], ["Ir", 4.0], ["Ir", 5.0]], "surface_states": {"about": "States with over three quarters of their weight within 5 Å of the outermost atoms. We haven't tested which of them are topological.", "percent_of_the_conductance": 4, "percent_of_the_atoms_that_lie_there": 28}}, "structure_in_r²SCAN": {"repeat_A": [[2.724, 0.0, 0.0], [0.0, 3.8524, 0.0]], "currents'_directions": {"[1-10]": [1.0, 0.0, 0.0], "[001]": [0.0, 1.0, 0.0]}, "atoms_A": [["Ir", 0.0, 0.0, 7.615], ["Ir", 1.362, 1.926, 8.786], ["Ir", 0.0, 0.0, 10.225], ["Ir", 1.362, 1.926, 11.58], ["Ir", 0.0, 0.0, 12.908], ["Ir", 1.362, 1.926, 14.287], ["Ir", 0.0, 0.0, 15.658], ["Ir", 1.362, 1.926, 17.006], ["Ir", 0.0, 0.0, 18.382], ["Ir", 1.362, 1.926, 19.742], ["Ir", 0.0, 0.0, 21.099], ["Ir", 1.362, 1.926, 22.466], ["Ir", 0.0, 0.0, 23.823], ["Ir", 1.362, 1.926, 25.188], ["Ir", 0.0, 0.0, 26.55], ["Ir", 1.362, 1.926, 27.912], ["Ir", 0.0, 0.0, 29.277], ["Ir", 1.362, 1.926, 30.634], ["Ir", 0.0, 0.0, 32.001], ["Ir", 1.362, 1.926, 33.358], ["Ir", 0.0, 0.0, 34.718], ["Ir", 1.362, 1.926, 36.094], ["Ir", 0.0, 0.0, 37.442], ["Ir", 1.362, 1.926, 38.813], ["Ir", 0.0, 0.0, 40.192], ["Ir", 1.362, 1.926, 41.52], ["Ir", 0.0, 0.0, 42.875], ["Ir", 1.362, 1.926, 44.314], ["Ir", 0.0, 0.0, 45.485]]}, "notes_on_the_results": {"doubts": ["A start with moments didn't settle or gave no result, so a lower magnetic state may be missed."]}, "run_times": ["r²SCAN relaxation of a bulk crystal, in VASP, 2 runs (1 atoms): 13 to 29 s each on 16 vCPUs (AMD EPYC).", "r²SCAN bands of a bulk crystal, in VASP (1 atoms): 200 s on 16 vCPUs (AMD EPYC).", "PBEsol relaxation of a bulk crystal, in VASP, 2 runs (1 atoms): 6 to 26 s each on 16 vCPUs (AMD EPYC).", "PBEsol bands of a bulk crystal, in VASP (1 atoms): 95 s on 16 vCPUs (AMD EPYC).", "RPBE relaxation of a bulk crystal, in VASP, 2 runs (1 atoms): 7 to 15 s each on 16 vCPUs (AMD EPYC).", "RPBE bands of a bulk crystal, in VASP (1 atoms): 379 s on 16 vCPUs (AMD EPYC).", "PBEsol bands with spin–orbit coupling of a bulk crystal, in VASP (1 atoms): 740 s on 16 vCPUs (AMD EPYC).", "PBEsol relaxation of a film, in VASP, 2 runs (29 atoms): 1,404 to 4,645 s each on 32 vCPUs (AMD EPYC).", "r²SCAN relaxation of a film, in VASP (29 atoms): 7,011 s on 32 vCPUs (AMD EPYC).", "r²SCAN single point of a film, in VASP, 3 runs (29 atoms): 10,249 to 59,206 s each on 32 vCPUs (AMD EPYC).", "r²SCAN bands of a film, in VASP (29 atoms): 7,861 s on 32 vCPUs (Intel Xeon).", "r²SCAN single point of a bulk crystal, in VASP (1 atoms): 80 s on 16 vCPUs (AMD EPYC).", "PBEsol bands of a film, in VASP (29 atoms): 2,843 s on 32 vCPUs (Intel Xeon).", "PBEsol single point of a bulk crystal, in VASP (1 atoms): 35 s on 16 vCPUs (Intel Xeon).", "RPBE bands of a film, in VASP (29 atoms): 4,559 s on 32 vCPUs (AMD EPYC).", "RPBE single point of a bulk crystal, in VASP (1 atoms): 23 s on 16 vCPUs (Intel Xeon).", "PBEsol bands with spin–orbit coupling of a film, in VASP (29 atoms): 8,979 s on 32 vCPUs (Intel Xeon)."]}